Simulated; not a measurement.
{"formula": "Na2S2", "space_group": "P6_3/mmc", "property": "relaxed structure and ground state", "method": {"name": "B3LYP", "program": "dft", "in_general": "The crystal is relaxed with density functional theory in a plane-wave PAW code, using B3LYP, a hybrid functional that was fitted to molecules, with a fifth of exact exchange, with spin. DFT starts from a learned potential's guess (PET-MAD or PET-OMat) where that lies near the starting structure, and from the starting structure too where the guess goes far. A few collinear magnetic orders are tried wherever a moment survives, and the relaxation keeps the starting symmetry unless such an order lowers it. All this is at 0 K, for perfectly ordered crystals, without zero-point energy, spin–orbit coupling, a Hubbard U or long-range dispersion forces. Here r²SCAN relaxes each crystal first and searches its magnetic orders. B3LYP then relaxes it again on a coarser k-mesh, and its energy is corrected to the usual mesh by the change that r²SCAN shows between the two. In HSE06, where we tested it, that leaves an error of about 2 meV per atom in an insulator, and up to 20 in a metal. Where both functionals give a crystal no moments and a gap of over 0.15 eV, and r²SCAN shows that the coarser mesh displaces its structure, that is corrected in the same way.", "caveats": ["This is β-Na₂S₂, one of its two hexagonal forms."]}, "notes": ["Its formula, as written here, counts as 2 formula units."], "values": {"volume_Å3_per_atom": 23.05, "density_g_per_cm3": 1.98, "formation_energy_eV_per_atom": -1.02, "band_gap_eV": 2.64, "least_direct_gap_eV": 2.64, "magnetic_order": "none"}, "structure": {"cell": {"a": 4.515, "c": 10.446}, "sites": [["Na", "2a", 0, 0, 0], ["Na", "2c", "1/3", "2/3", 0.25], ["S", "4f", "1/3", "2/3", 0.6458]], "relaxed_in": "B3LYP", "starting_structure": "a calculated one from the Materials Project", "before_relaxation": {"space_group": "P6_3/mmc", "cell": {"a": 4.452, "c": 10.176}, "sites": [["Na", "2a", 0, 0, 0], ["Na", "2c", "1/3", "2/3", 0.25], ["S", "4f", "1/3", "2/3", 0.6442]]}}, "notes_on_the_results": {"notes": ["Relaxed Na₂S₂ (its formula unit is taken as NaS): space group P6_3/mmc, 8 atoms in the primitive cell, 23.05 Å³ per atom, 1.98 g/cm³", "Neighbours: Na1 has 6 S at 3.02 Å [NaS₆ octahedron, angles 83 to 97°]. Na2 has 6 S at 2.82 Å. S has 1 S at 2.18 Å and 6 Na (3 at 2.82 and 3 at 3.02 Å). The shortest Na–Na distance is 3.69 Å.", "Formation energy: −1.020 eV per atom, from bcc Na (space group Im-3m) and orthorhombic S₈ (space group Fddd).", "Magnetism: no moments.", "r²SCAN had relaxed the crystal to 21.96 Å³ per atom.", "Band gap (B3LYP): 2.64 eV, direct, at Γ. On this structure r²SCAN's gap is 1.53 eV, and direct."]}, "run_times": {"this_calculation": ["r²SCAN single point, 4 runs (8 atoms): from 4 s (75 k-points, spin-polarised) to 14 s (324 k-points) on 4 vCPUs, summing to 29 s.", "r²SCAN relaxation (8 atoms, 75 k-points, 5 steps): 14 s on 4 vCPUs (Intel Xeon).", "B3LYP relaxation (8 atoms, 50 k-points, 5 steps): 37 s on 16 vCPUs (AMD EPYC).", "r²SCAN single point with band energies, 2 runs (8 atoms, 75 k-points): 7 s (bands at 3 k-points) and 13 s (bands at 45 k-points) on 4 vCPUs (Intel Xeon).", "B3LYP single point (8 atoms, 75 k-points): 8 s on 16 vCPUs (AMD EPYC).", "Together these used 16 vCPU-minutes."]}}